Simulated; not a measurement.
{"material": "amorphous Hf₀.₈Ba₀.₂O₁.₈ on 4H-SiC", "family": "amorphous insulators on GaN and silicon carbide", "design": {"channel": "4H-SiC", "host": "Hf", "guest": "Ba", "share": 0.2, "nitrogen": 0}, "what": "one periodic stack of amorphous Hf₀.₈Ba₀.₂O₁.₈ and 4H-SiC(0001), with two interfaces", "formula": "Ba7Hf28C120H24O75Si120", "method": "Quenched from the melt with the learned potential PET-MAD, and partly relaxed in r²SCAN with the channel's inner planes held. The barriers use this stack's line-up, HSE06 edges for the channel, and dielectric-dependent PBE0 edges for the vibrating glass. The channel is two mirrored halves, whose backs are capped with hydrogen and face each other across a gap.", "check_against_measurements": {"summary": "Barriers for holes were compared with 18 photoemission values from three groups, mostly of simple oxides on GaN. A change of insulator within one group's values was 0.63 eV off, against 1.03 eV for predicting no change, but among the metal oxides alone it was hardly better than predicting no change. Barriers for electrons failed the same check (1.6 eV off, no better than no change), and oxynitrides, the interface's own dipole and the other properties are unchecked.", "properties": {"barrier for holes": {"bar": "missed, with an error in a change of 0.63 eV, where 0.5 was allowed and predicting no change gives 1.03", "least_change_taken_as_resolved": "0.65 eV"}}, "failed": {"barrier for electrons": "an error in a change of 1.63 eV, against a bar of 0.50 and 1.60 for predicting no change"}}, "known_limit": "Against 12 measured cases on GaN and SiC, ten of this method's conduction edges were within about 0.8 eV, as often high as low. MgO's was about 3 eV too low, and that of an oxide of Al and Ti 1.5 eV too high. So a change in the barrier for electrons between insulators was no better than predicting none.", "caveats": ["By our own rule, a cell is partly crystallised if its cations' strongest Bragg peak is over half a perfect crystal's. Glassy ones have 0.15 to 0.4 of it, and some lie between.", "The hybrid's gaps of these glasses can miss those of real films by about 2 eV either way. Silica's is 9.9 eV against a measured 8.9 (Afanas'ev and Stesmans, 2000), and MgO's barriers on GaN are 2.3 eV for holes and 0.1 for electrons, against a measured 1.2 and 2.8 (Supardan and colleagues, 2019)."], "against_photoemission": "This very pair wasn't compared. In the check's HfO₂ on 4H-SiC, the insulator's conduction edge over the channel's valence edge is 0.23 eV above one group's measured value, and the barrier for holes is 0.57 eV above one group's measured value. This design may miss by another amount.", "quench_ps": 13.8, "partly_crystallised": false, "strongest_bragg_peak_of_the_cations": 0.225, "barriers_ev": {"electrons": 1.03, "holes": 1.989}, "r2scan_gap_at_one_k_point_ev": 1.666, "largest_force_left_ev_angstrom": 0.094, "structure_from_learned_potential": {"lattice_angstrom": [[9.228, 5.328, 0.0], [-9.228, 5.328, 0.0], [0.0, 0.0, 46.041]], "sites_fractional": [["Si", 0.0002, 0.4997, 0.5963], ["Si", 0.1663, 0.8329, 0.5962], ["Si", 0.9953, 0.9942, 0.5966], ["Si", 0.166, 0.3349, 0.5964], ["Si", 0.3412, 0.6655, 0.5948], ["Si", 0.3338, 0.1647, 0.5876], ["Si", 0.5001, 0.4972, 0.594], ["Si", 0.6689, 0.8311, 0.5958], ["Si", 0.5021, 0.9987, 0.5962], ["Si", 0.6701, 0.3318, 0.5948], ["Si", 0.8369, 0.6675, 0.5935], ["Si", 0.8293, 0.1651, 0.5979], ["C", 0.1698, 0.6663, 0.5829], ["C", 0.3342, 0.9977, 0.5816], ["C", 0.1652, 0.1652, 0.5834], ["C", 0.3328, 0.496, 0.5807], ["C", 0.5033, 0.8341, 0.5817], ["C", 0.5019, 0.331, 0.5811], ["C", 0.6678, 0.6648, 0.5809], ["C", 0.8335, 0.0007, 0.5826], ["C", 0.6658, 0.1647, 0.5816], ["C", 0.8349, 0.4989, 0.5812], ["C", 0.0026, 0.8345, 0.5809], ["C", 0.9981, 0.3316, 0.5827], ["Si", 0.1667, 0.6661, 0.5412], ["Si", 0.3336, 0.9989, 0.5399], ["Si", 0.1653, 0.1664, 0.5404], ["Si", 0.3328, 0.4997, 0.5403], ["Si", 0.501, 0.8338, 0.5408], ["Si", 0.501, 0.3334, 0.5395], ["Si", 0.6669, 0.667, 0.5403], ["Si", 0.8329, 0.0001, 0.5413], ["Si", 0.6671, 0.1661, 0.5408], ["Si", 0.8341, 0.4996, 0.5404], ["Si", 0.0002, 0.8335, 0.5404], ["Si", 0.9992, 0.3332, 0.5413], ["C", 0.1667, 0.5, 0.527], ["C", 0.3333, 0.8333, 0.527], ["C", 0.1667, 1.0, 0.527], ["C", 0.3333, 0.3333, 0.527], ["C", 0.5, 0.6667, 0.527], ["C", 0.5, 0.1667, 0.527], ["C", 0.6667, 0.5, 0.527], ["C", 0.8333, 0.8333, 0.527], ["C", 0.6667, 1.0, 0.527], ["C", 0.8333, 0.3333, 0.527], ["C", 0.0, 0.6667, 0.527], ["C", 0.0, 0.1667, 0.527], ["Si", 0.1667, 0.5, 0.4858], ["Si", 0.3333, 0.8333, 0.4858], ["Si", 0.1667, 1.0, 0.4858], ["Si", 0.3333, 0.3333, 0.4858], ["Si", 0.5, 0.6667, 0.4858], ["Si", 0.5, 0.1667, 0.4858], ["Si", 0.6667, 0.5, 0.4858], ["Si", 0.8333, 0.8333, 0.4858], ["Si", 0.6667, 1.0, 0.4858], ["Si", 0.8333, 0.3333, 0.4858], ["Si", 0.0, 0.6667, 0.4858], ["Si", 0.0, 0.1667, 0.4858], ["C", 0.1667, 0.6667, 0.4721], ["C", 0.3333, 0.0, 0.4721], ["C", 0.1667, 0.1667, 0.4721], ["C", 0.3333, 0.5, 0.4721], ["C", 0.5, 0.8333, 0.4721], ["C", 0.5, 0.3333, 0.4721], ["C", 0.6667, 0.6667, 0.4721], ["C", 0.8333, 0.0, 0.4721], ["C", 0.6667, 0.1667, 0.4721], ["C", 0.8333, 0.5, 0.4721], ["C", 0.0, 0.8333, 0.4721], ["C", 0.0, 0.3333, 0.4721], ["Si", 0.1667, 0.6667, 0.4311], ["Si", 0.3333, 0.0, 0.4311], ["Si", 0.1667, 0.1667, 0.4311], ["Si", 0.3333, 0.5, 0.4311], ["Si", 0.5, 0.8333, 0.4311], ["Si", 0.5, 0.3333, 0.4311], ["Si", 0.6667, 0.6667, 0.4311], ["Si", 0.8333, 0.0, 0.4311], ["Si", 0.6667, 0.1667, 0.4311], ["Si", 0.8333, 0.5, 0.4311], ["Si", 0.0, 0.8333, 0.4311], ["Si", 0.0, 0.3333, 0.4311], ["C", 1.0, 0.5, 0.4176], ["C", 0.1667, 0.8333, 0.4176], ["C", 0.0, 0.0, 0.4176], ["C", 0.1667, 0.3333, 0.4176], ["C", 0.3333, 0.6667, 0.4176], ["C", 0.3333, 0.1667, 0.4176], ["C", 0.5, 0.5, 0.4176], ["C", 0.6667, 0.8333, 0.4176], ["C", 0.5, 1.0, 0.4176], ["C", 0.6667, 0.3333, 0.4176], ["C", 0.8333, 0.6667, 0.4176], ["C", 0.8333, 0.1667, 0.4176], ["Si", 1.0, 0.5, 0.3765], ["Si", 0.1667, 0.8333, 0.3765], ["Si", 0.0, 0.0, 0.3765], ["Si", 0.1667, 0.3333, 0.3765], ["Si", 0.3333, 0.6667, 0.3765], ["Si", 0.3333, 0.1667, 0.3765], ["Si", 0.5, 0.5, 0.3765], ["Si", 0.6667, 0.8333, 0.3765], ["Si", 0.5, 1.0, 0.3765], ["Si", 0.6667, 0.3333, 0.3765], ["Si", 0.8333, 0.6667, 0.3765], ["Si", 0.8333, 0.1667, 0.3765], ["C", 0.1667, 0.6667, 0.3628], ["C", 0.3333, 0.0, 0.3628], ["C", 0.1667, 0.1667, 0.3628], ["C", 0.3333, 0.5, 0.3628], ["C", 0.5, 0.8333, 0.3628], ["C", 0.5, 0.3333, 0.3628], ["C", 0.6667, 0.6667, 0.3628], ["C", 0.8333, 0.0, 0.3628], ["C", 0.6667, 0.1667, 0.3628], ["C", 0.8333, 0.5, 0.3628], ["C", 0.0, 0.8333, 0.3628], ["C", 0.0, 0.3333, 0.3628], ["H", 0.1667, 0.6667, 0.3395], ["H", 0.3333, 0.0, 0.3395], ["H", 0.1667, 0.1667, 0.3395], ["H", 0.3333, 0.5, 0.3395], ["H", 0.5, 0.8333, 0.3395], ["H", 0.5, 0.3333, 0.3395], ["H", 0.6667, 0.6667, 0.3395], ["H", 0.8333, 0.0, 0.3395], ["H", 0.6667, 0.1667, 0.3395], ["H", 0.8333, 0.5, 0.3395], ["H", 0.0, 0.8333, 0.3395], ["H", 0.0, 0.3333, 0.3395], ["Si", 0.0002, 0.5044, 0.0002], ["Si", 0.167, 0.8357, 0.9985], ["Si", 0.0014, 0.0021, 0.0008], ["Si", 0.1665, 0.3367, 0.9995], ["Si", 0.3321, 0.6707, 0.9982], ["Si", 0.3357, 0.1721, 0.9991], ["Si", 0.4987, 0.5048, 0.0002], ["Si", 0.6616, 0.8352, 0.9994], ["Si", 0.4991, 0.0033, 0.9994], ["Si", 0.6652, 0.3388, 0.0012], ["Si", 0.8332, 0.6727, 0.0007], ["Si", 0.8336, 0.1713, 0.0011], ["C", 0.1667, 0.6689, 0.0132], ["C", 0.3343, 0.0043, 0.0128], ["C", 0.1678, 0.1701, 0.0131], ["C", 0.3318, 0.504, 0.013], ["C", 0.4978, 0.8363, 0.0132], ["C", 0.4995, 0.3378, 0.0141], ["C", 0.6653, 0.6715, 0.0135], ["C", 0.8316, 0.002, 0.0131], ["C", 0.666, 0.1703, 0.0134], ["C", 0.8331, 0.5037, 0.0138], ["C", 0.0011, 0.8367, 0.014], ["C", 0.9996, 0.3365, 0.0137], ["Si", 0.167, 0.6672, 0.0542], ["Si", 0.3334, 0.0006, 0.0541], ["Si", 0.1672, 0.1673, 0.0544], ["Si", 0.3328, 0.5009, 0.0542], ["Si", 0.4992, 0.8335, 0.0543], ["Si", 0.4996, 0.3339, 0.0548], ["Si", 0.6663, 0.6678, 0.0546], ["Si", 0.8328, 1.0, 0.0546], ["Si", 0.6662, 0.167, 0.0547], ["Si", 0.8334, 0.5007, 0.0548], ["Si", 0.0006, 0.8339, 0.0547], ["Si", 0.0002, 0.334, 0.0547], ["C", 0.1667, 0.5, 0.0682], ["C", 0.3333, 0.8333, 0.0682], ["C", 0.1667, 1.0, 0.0682], ["C", 0.3333, 0.3333, 0.0682], ["C", 0.5, 0.6667, 0.0682], ["C", 0.5, 0.1667, 0.0682], ["C", 0.6667, 0.5, 0.0682], ["C", 0.8333, 0.8333, 0.0682], ["C", 0.6667, 1.0, 0.0682], ["C", 0.8333, 0.3333, 0.0682], ["C", 0.0, 0.6667, 0.0682], ["C", 0.0, 0.1667, 0.0682], ["Si", 0.1667, 0.5, 0.1094], ["Si", 0.3333, 0.8333, 0.1094], ["Si", 0.1667, 1.0, 0.1094], ["Si", 0.3333, 0.3333, 0.1094], ["Si", 0.5, 0.6667, 0.1094], ["Si", 0.5, 0.1667, 0.1094], ["Si", 0.6667, 0.5, 0.1094], ["Si", 0.8333, 0.8333, 0.1094], ["Si", 0.6667, 1.0, 0.1094], ["Si", 0.8333, 0.3333, 0.1094], ["Si", 0.0, 0.6667, 0.1094], ["Si", 0.0, 0.1667, 0.1094], ["C", 0.1667, 0.6667, 0.1231], ["C", 0.3333, 0.0, 0.1231], ["C", 0.1667, 0.1667, 0.1231], ["C", 0.3333, 0.5, 0.1231], ["C", 0.5, 0.8333, 0.1231], ["C", 0.5, 0.3333, 0.1231], ["C", 0.6667, 0.6667, 0.1231], ["C", 0.8333, 0.0, 0.1231], ["C", 0.6667, 0.1667, 0.1231], ["C", 0.8333, 0.5, 0.1231], ["C", 0.0, 0.8333, 0.1231], ["C", 0.0, 0.3333, 0.1231], ["Si", 0.1667, 0.6667, 0.1641], ["Si", 0.3333, 0.0, 0.1641], ["Si", 0.1667, 0.1667, 0.1641], ["Si", 0.3333, 0.5, 0.1641], ["Si", 0.5, 0.8333, 0.1641], ["Si", 0.5, 0.3333, 0.1641], ["Si", 0.6667, 0.6667, 0.1641], ["Si", 0.8333, 0.0, 0.1641], ["Si", 0.6667, 0.1667, 0.1641], ["Si", 0.8333, 0.5, 0.1641], ["Si", 0.0, 0.8333, 0.1641], ["Si", 0.0, 0.3333, 0.1641], ["C", 1.0, 0.5, 0.1776], ["C", 0.1667, 0.8333, 0.1776], ["C", 0.0, 0.0, 0.1776], ["C", 0.1667, 0.3333, 0.1776], ["C", 0.3333, 0.6667, 0.1776], ["C", 0.3333, 0.1667, 0.1776], ["C", 0.5, 0.5, 0.1776], ["C", 0.6667, 0.8333, 0.1776], ["C", 0.5, 1.0, 0.1776], ["C", 0.6667, 0.3333, 0.1776], ["C", 0.8333, 0.6667, 0.1776], ["C", 0.8333, 0.1667, 0.1776], ["Si", 1.0, 0.5, 0.2188], ["Si", 0.1667, 0.8333, 0.2188], ["Si", 0.0, 0.0, 0.2188], ["Si", 0.1667, 0.3333, 0.2188], ["Si", 0.3333, 0.6667, 0.2188], ["Si", 0.3333, 0.1667, 0.2188], ["Si", 0.5, 0.5, 0.2188], ["Si", 0.6667, 0.8333, 0.2188], ["Si", 0.5, 1.0, 0.2188], ["Si", 0.6667, 0.3333, 0.2188], ["Si", 0.8333, 0.6667, 0.2188], ["Si", 0.8333, 0.1667, 0.2188], ["C", 0.1667, 0.6667, 0.2324], ["C", 0.3333, 0.0, 0.2324], ["C", 0.1667, 0.1667, 0.2324], ["C", 0.3333, 0.5, 0.2324], ["C", 0.5, 0.8333, 0.2324], ["C", 0.5, 0.3333, 0.2324], ["C", 0.6667, 0.6667, 0.2324], ["C", 0.8333, 0.0, 0.2324], ["C", 0.6667, 0.1667, 0.2324], ["C", 0.8333, 0.5, 0.2324], ["C", 0.0, 0.8333, 0.2324], ["C", 0.0, 0.3333, 0.2324], ["H", 0.1667, 0.6667, 0.2557], ["H", 0.3333, 0.0, 0.2557], ["H", 0.1667, 0.1667, 0.2557], ["H", 0.3333, 0.5, 0.2557], ["H", 0.5, 0.8333, 0.2557], ["H", 0.5, 0.3333, 0.2557], ["H", 0.6667, 0.6667, 0.2557], ["H", 0.8333, 0.0, 0.2557], ["H", 0.6667, 0.1667, 0.2557], ["H", 0.8333, 0.5, 0.2557], ["H", 0.0, 0.8333, 0.2557], ["H", 0.0, 0.3333, 0.2557], ["O", 0.4845, 0.4398, 0.7314], ["Hf", 0.7777, 0.3285, 0.8312], ["O", 0.0117, 0.8565, 0.8426], ["O", 0.6598, 0.3394, 0.9646], ["O", 0.8505, 0.9918, 0.7959], ["O", 0.6663, 0.8125, 0.6309], ["Hf", 0.473, 0.714, 0.8534], ["O", 0.6696, 0.4971, 0.9154], ["O", 0.6633, 0.0096, 0.9169], ["O", 0.6618, 0.1184, 0.8105], ["Ba", 0.1475, 0.7065, 0.869], ["O", 0.8554, 0.6732, 0.6287], ["O", 0.5003, 0.4855, 0.6286], ["Hf", 0.1779, 0.883, 0.7561], ["O", 0.9799, 0.6931, 0.9078], ["O", 0.993, 0.4994, 0.9642], ["O", 0.6319, 0.7382, 0.7456], ["O", 0.1848, 0.0759, 0.7395], ["O", 0.2536, 0.8643, 0.7167], ["Hf", 0.7094, 0.9319, 0.7179], ["Hf", 0.1864, 0.5151, 0.6561], ["O", 0.9724, 0.6688, 0.6848], ["Hf", 0.8052, 0.0387, 0.8766], ["Hf", 0.4354, 0.5847, 0.7212], ["Hf", 0.6757, 0.8006, 0.7872], ["O", 0.8409, 0.3498, 0.7879], ["O", 0.6288, 0.9713, 0.7633], ["Hf", 0.4398, 0.3502, 0.8649], ["O", 0.0381, 0.6542, 0.7475], ["O", 0.9547, 0.1765, 0.9133], ["O", 0.7272, 0.3461, 0.6861], ["O", 0.2591, 0.5614, 0.8456], ["O", 0.447, 0.1077, 0.6767], ["Hf", 0.1425, 0.0746, 0.8404], ["O", 0.7083, 0.6151, 0.6739], ["O", 0.8423, 0.9038, 0.9045], ["O", 0.8543, 0.9096, 0.6933], ["O", 0.6564, 0.8452, 0.963], ["Ba", 0.1718, 0.9852, 0.9252], ["O", 0.4659, 0.7233, 0.8964], ["O", 0.5205, 0.1983, 0.9118], ["O", 0.1589, 0.7806, 0.7973], ["O", 0.9998, 0.5049, 0.6326], ["O", 0.2536, 0.7131, 0.6746], ["Hf", 0.0465, 0.0751, 0.7684], ["Ba", 0.1417, 0.5219, 0.7903], ["O", 0.5525, 0.7567, 0.6942], ["Hf", 0.4592, 0.8266, 0.9314], ["O", 0.1411, 0.4725, 0.9011], ["Hf", 0.822, 0.1562, 0.7781], ["Hf", 0.6472, 0.1583, 0.6608], ["O", 0.8338, 0.1738, 0.9643], ["O", 0.0613, 0.4416, 0.691], ["O", 0.9947, 0.0016, 0.9649], ["O", 0.4955, 0.0021, 0.6314], ["Hf", 0.4874, 0.0711, 0.8737], ["O", 0.8835, 0.5528, 0.831], ["Hf", 0.0319, 0.3641, 0.9353], ["Ba", 0.7784, 0.602, 0.7332], ["O", 0.4834, 0.7548, 0.8045], ["Hf", 0.8213, 0.508, 0.6594], ["O", 0.3617, 0.6535, 0.6296], ["Hf", 0.1305, 0.3674, 0.8648], ["Ba", 0.7775, 0.6826, 0.8732], ["O", 0.1598, 0.3415, 0.6317], ["Hf", 0.9328, 0.8334, 0.6636], ["Hf", 0.6664, 0.187, 0.9366], ["O", 0.3842, 0.0087, 0.7713], ["O", 0.1691, 0.8362, 0.9641], ["O", 0.4963, 0.5035, 0.965], ["O", 0.5195, 0.5535, 0.8537], ["O", 0.1758, 0.0756, 0.7999], ["O", 0.3492, 0.5005, 0.6802], ["O", 0.1735, 0.8492, 0.6309], ["O", 0.8418, 0.3586, 0.9204], ["O", 0.972, 0.8492, 0.7676], ["Hf", 0.4795, 0.9471, 0.7993], ["O", 0.8067, 0.1642, 0.6328], ["O", 0.2628, 0.3033, 0.8432], ["Hf", 0.1344, 0.634, 0.7124], ["O", 0.1565, 0.3392, 0.9642], ["O", 0.5135, 0.0113, 0.9632], ["O", 0.3104, 0.0963, 0.8645], ["O", 0.0016, 0.1299, 0.8577], ["Hf", 0.5471, 0.6443, 0.657], ["Hf", 0.2778, 0.9157, 0.6702], ["O", 0.9838, 0.982, 0.6316], ["O", 0.0431, 0.2541, 0.7813], ["O", 0.5828, 0.2945, 0.8497], ["O", 0.2673, 0.5896, 0.7379], ["O", 0.6771, 0.0643, 0.6949], ["O", 0.8331, 0.6733, 0.9657], ["O", 0.7419, 0.6686, 0.7989], ["O", 0.13, 0.9713, 0.6779], ["O", 0.3421, 0.6855, 0.9626], ["O", 0.6777, 0.338, 0.6303], ["Ba", 0.4752, 0.1991, 0.7278], ["O", 0.3481, 0.189, 0.9635], ["Hf", 0.8371, 0.9932, 0.9408], ["Hf", 0.4842, 0.3619, 0.9365], ["Hf", 0.9546, 0.7338, 0.8073], ["O", 0.3536, 0.3378, 0.9036], ["O", 0.8925, 0.0897, 0.7394], ["O", 0.9685, 0.3606, 0.8448], ["O", 0.4248, 0.904, 0.8439], ["Ba", 0.0842, 0.1833, 0.6907], ["Hf", 0.8586, 0.5545, 0.9361], ["O", 0.3685, 0.9097, 0.9042], ["O", 0.7045, 0.1523, 0.8668], ["O", 0.6888, 0.8684, 0.8514]]}, "structure_after_r2scan": {"lattice_angstrom": [[9.228, 5.328, 0.0], [-9.228, 5.328, 0.0], [0.0, 0.0, 46.041]], "sites_fractional": [["Si", 0.9992, 0.4985, 0.5962], ["Si", 0.1658, 0.8322, 0.5962], ["Si", 0.9951, 0.9935, 0.5967], ["Si", 0.1651, 0.3331, 0.5962], ["Si", 0.3403, 0.6643, 0.5949], ["Si", 0.3331, 0.164, 0.5879], ["Si", 0.4993, 0.4959, 0.5941], ["Si", 0.6683, 0.83, 0.5958], ["Si", 0.5012, 0.9978, 0.5961], ["Si", 0.6686, 0.3303, 0.5947], ["Si", 0.836, 0.6662, 0.5935], ["Si", 0.8281, 0.1638, 0.5981], ["C", 0.1692, 0.6655, 0.583], ["C", 0.3335, 0.997, 0.5816], ["C", 0.1644, 0.164, 0.5831], ["C", 0.3324, 0.4953, 0.5808], ["C", 0.5025, 0.8329, 0.5818], ["C", 0.5012, 0.3302, 0.581], ["C", 0.6672, 0.664, 0.581], ["C", 0.8329, 0.9997, 0.5828], ["C", 0.6653, 0.1639, 0.5815], ["C", 0.8339, 0.4979, 0.5813], ["C", 0.0018, 0.8333, 0.5811], ["C", 0.9972, 0.3304, 0.5828], ["Si", 0.1666, 0.666, 0.5413], ["Si", 0.3335, 0.999, 0.5399], ["Si", 0.1654, 0.1662, 0.5403], ["Si", 0.3327, 0.4995, 0.5404], ["Si", 0.5011, 0.8336, 0.5409], ["Si", 0.5008, 0.3331, 0.5396], ["Si", 0.6667, 0.6668, 0.5404], ["Si", 0.8327, 0.9998, 0.5414], ["Si", 0.667, 0.1659, 0.5409], ["Si", 0.8339, 0.4993, 0.5405], ["Si", 1.0, 0.8333, 0.5406], ["Si", 0.999, 0.3329, 0.5414], ["C", 0.1667, 0.5, 0.527], ["C", 0.3333, 0.8333, 0.527], ["C", 0.1667, 1.0, 0.527], ["C", 0.3333, 0.3333, 0.527], ["C", 0.5, 0.6667, 0.527], ["C", 0.5, 0.1667, 0.527], ["C", 0.6667, 0.5, 0.527], ["C", 0.8333, 0.8333, 0.527], ["C", 0.6667, 1.0, 0.527], ["C", 0.8333, 0.3333, 0.527], ["C", 0.0, 0.6667, 0.527], ["C", 0.0, 0.1667, 0.527], ["Si", 0.1667, 0.5, 0.4858], ["Si", 0.3333, 0.8333, 0.4858], ["Si", 0.1667, 1.0, 0.4858], ["Si", 0.3333, 0.3333, 0.4858], ["Si", 0.5, 0.6667, 0.4858], ["Si", 0.5, 0.1667, 0.4858], ["Si", 0.6667, 0.5, 0.4858], ["Si", 0.8333, 0.8333, 0.4858], ["Si", 0.6667, 1.0, 0.4858], ["Si", 0.8333, 0.3333, 0.4858], ["Si", 0.0, 0.6667, 0.4858], ["Si", 0.0, 0.1667, 0.4858], ["C", 0.1667, 0.6667, 0.4721], ["C", 0.3333, 0.0, 0.4721], ["C", 0.1667, 0.1667, 0.4721], ["C", 0.3333, 0.5, 0.4721], ["C", 0.5, 0.8333, 0.4721], ["C", 0.5, 0.3333, 0.4721], ["C", 0.6667, 0.6667, 0.4721], ["C", 0.8333, 0.0, 0.4721], ["C", 0.6667, 0.1667, 0.4721], ["C", 0.8333, 0.5, 0.4721], ["C", 0.0, 0.8333, 0.4721], ["C", 0.0, 0.3333, 0.4721], ["Si", 0.1667, 0.6667, 0.4311], ["Si", 0.3333, 0.0, 0.4311], ["Si", 0.1667, 0.1667, 0.4311], ["Si", 0.3333, 0.5, 0.4311], ["Si", 0.5, 0.8333, 0.4311], ["Si", 0.5, 0.3333, 0.4311], ["Si", 0.6667, 0.6667, 0.4311], ["Si", 0.8333, 0.0, 0.4311], ["Si", 0.6667, 0.1667, 0.4311], ["Si", 0.8333, 0.5, 0.4311], ["Si", 0.0, 0.8333, 0.4311], ["Si", 0.0, 0.3333, 0.4311], ["C", 1.0, 0.5, 0.4176], ["C", 0.1667, 0.8333, 0.4176], ["C", 0.0, 0.0, 0.4176], ["C", 0.1667, 0.3333, 0.4176], ["C", 0.3333, 0.6667, 0.4176], ["C", 0.3333, 0.1667, 0.4176], ["C", 0.5, 0.5, 0.4176], ["C", 0.6667, 0.8333, 0.4176], ["C", 0.5, 1.0, 0.4176], ["C", 0.6667, 0.3333, 0.4176], ["C", 0.8333, 0.6667, 0.4176], ["C", 0.8333, 0.1667, 0.4176], ["Si", 1.0, 0.5, 0.3765], ["Si", 0.1667, 0.8333, 0.3765], ["Si", 0.0, 0.0, 0.3765], ["Si", 0.1667, 0.3333, 0.3765], ["Si", 0.3333, 0.6667, 0.3765], ["Si", 0.3333, 0.1667, 0.3765], ["Si", 0.5, 0.5, 0.3765], ["Si", 0.6667, 0.8333, 0.3765], ["Si", 0.5, 1.0, 0.3765], ["Si", 0.6667, 0.3333, 0.3765], ["Si", 0.8333, 0.6667, 0.3765], ["Si", 0.8333, 0.1667, 0.3765], ["C", 0.1667, 0.6667, 0.3628], ["C", 0.3333, 0.0, 0.3628], ["C", 0.1667, 0.1667, 0.3628], ["C", 0.3333, 0.5, 0.3628], ["C", 0.5, 0.8333, 0.3628], ["C", 0.5, 0.3333, 0.3628], ["C", 0.6667, 0.6667, 0.3628], ["C", 0.8333, 0.0, 0.3628], ["C", 0.6667, 0.1667, 0.3628], ["C", 0.8333, 0.5, 0.3628], ["C", 0.0, 0.8333, 0.3628], ["C", 0.0, 0.3333, 0.3628], ["H", 0.1667, 0.6667, 0.3395], ["H", 0.3333, 0.0, 0.3395], ["H", 0.1667, 0.1667, 0.3395], ["H", 0.3333, 0.5, 0.3395], ["H", 0.5, 0.8333, 0.3395], ["H", 0.5, 0.3333, 0.3395], ["H", 0.6667, 0.6667, 0.3395], ["H", 0.8333, 0.0, 0.3395], ["H", 0.6667, 0.1667, 0.3395], ["H", 0.8333, 0.5, 0.3395], ["H", 0.0, 0.8333, 0.3395], ["H", 0.0, 0.3333, 0.3395], ["Si", 0.0002, 0.5026, 0.0005], ["Si", 0.1664, 0.8337, 0.9988], ["Si", 0.0017, 0.0006, 0.001], ["Si", 0.1663, 0.3351, 0.9998], ["Si", 0.3321, 0.6688, 0.9987], ["Si", 0.335, 0.1696, 0.9993], ["Si", 0.4985, 0.5025, 0.0003], ["Si", 0.6615, 0.8329, 0.9999], ["Si", 0.4987, 0.0008, 0.9996], ["Si", 0.6645, 0.3362, 0.0013], ["Si", 0.8332, 0.6705, 0.0008], ["Si", 0.8336, 0.1696, 0.0012], ["C", 0.1666, 0.6674, 0.0134], ["C", 0.3338, 0.0023, 0.0129], ["C", 0.1678, 0.1687, 0.0132], ["C", 0.3322, 0.5024, 0.0131], ["C", 0.4979, 0.8347, 0.0134], ["C", 0.4993, 0.3359, 0.0141], ["C", 0.6651, 0.6692, 0.0135], ["C", 0.8319, 0.0005, 0.0132], ["C", 0.6658, 0.1685, 0.0134], ["C", 0.8327, 0.5018, 0.0138], ["C", 0.0007, 0.835, 0.0141], ["C", 0.9996, 0.3351, 0.0139], ["Si", 0.1669, 0.6667, 0.0543], ["Si", 0.3333, 0.0002, 0.0541], ["Si", 0.1673, 0.167, 0.0544], ["Si", 0.3329, 0.5005, 0.0543], ["Si", 0.4991, 0.8332, 0.0545], ["Si", 0.4996, 0.3335, 0.0548], ["Si", 0.6662, 0.6672, 0.0546], ["Si", 0.8328, 0.9996, 0.0546], ["Si", 0.6662, 0.1667, 0.0547], ["Si", 0.8333, 0.5003, 0.0548], ["Si", 0.0005, 0.8336, 0.0547], ["Si", 0.0001, 0.3338, 0.0548], ["C", 0.1667, 0.5, 0.0682], ["C", 0.3333, 0.8333, 0.0682], ["C", 0.1667, 1.0, 0.0682], ["C", 0.3333, 0.3333, 0.0682], ["C", 0.5, 0.6667, 0.0682], ["C", 0.5, 0.1667, 0.0682], ["C", 0.6667, 0.5, 0.0682], ["C", 0.8333, 0.8333, 0.0682], ["C", 0.6667, 1.0, 0.0682], ["C", 0.8333, 0.3333, 0.0682], ["C", 0.0, 0.6667, 0.0682], ["C", 0.0, 0.1667, 0.0682], ["Si", 0.1667, 0.5, 0.1094], ["Si", 0.3333, 0.8333, 0.1094], ["Si", 0.1667, 1.0, 0.1094], ["Si", 0.3333, 0.3333, 0.1094], ["Si", 0.5, 0.6667, 0.1094], ["Si", 0.5, 0.1667, 0.1094], ["Si", 0.6667, 0.5, 0.1094], ["Si", 0.8333, 0.8333, 0.1094], ["Si", 0.6667, 1.0, 0.1094], ["Si", 0.8333, 0.3333, 0.1094], ["Si", 0.0, 0.6667, 0.1094], ["Si", 0.0, 0.1667, 0.1094], ["C", 0.1667, 0.6667, 0.1231], ["C", 0.3333, 0.0, 0.1231], ["C", 0.1667, 0.1667, 0.1231], ["C", 0.3333, 0.5, 0.1231], ["C", 0.5, 0.8333, 0.1231], ["C", 0.5, 0.3333, 0.1231], ["C", 0.6667, 0.6667, 0.1231], ["C", 0.8333, 0.0, 0.1231], ["C", 0.6667, 0.1667, 0.1231], ["C", 0.8333, 0.5, 0.1231], ["C", 0.0, 0.8333, 0.1231], ["C", 0.0, 0.3333, 0.1231], ["Si", 0.1667, 0.6667, 0.1641], ["Si", 0.3333, 0.0, 0.1641], ["Si", 0.1667, 0.1667, 0.1641], ["Si", 0.3333, 0.5, 0.1641], ["Si", 0.5, 0.8333, 0.1641], ["Si", 0.5, 0.3333, 0.1641], ["Si", 0.6667, 0.6667, 0.1641], ["Si", 0.8333, 0.0, 0.1641], ["Si", 0.6667, 0.1667, 0.1641], ["Si", 0.8333, 0.5, 0.1641], ["Si", 0.0, 0.8333, 0.1641], ["Si", 0.0, 0.3333, 0.1641], ["C", 1.0, 0.5, 0.1776], ["C", 0.1667, 0.8333, 0.1776], ["C", 0.0, 0.0, 0.1776], ["C", 0.1667, 0.3333, 0.1776], ["C", 0.3333, 0.6667, 0.1776], ["C", 0.3333, 0.1667, 0.1776], ["C", 0.5, 0.5, 0.1776], ["C", 0.6667, 0.8333, 0.1776], ["C", 0.5, 1.0, 0.1776], ["C", 0.6667, 0.3333, 0.1776], ["C", 0.8333, 0.6667, 0.1776], ["C", 0.8333, 0.1667, 0.1776], ["Si", 1.0, 0.5, 0.2188], ["Si", 0.1667, 0.8333, 0.2188], ["Si", 0.0, 0.0, 0.2188], ["Si", 0.1667, 0.3333, 0.2188], ["Si", 0.3333, 0.6667, 0.2188], ["Si", 0.3333, 0.1667, 0.2188], ["Si", 0.5, 0.5, 0.2188], ["Si", 0.6667, 0.8333, 0.2188], ["Si", 0.5, 1.0, 0.2188], ["Si", 0.6667, 0.3333, 0.2188], ["Si", 0.8333, 0.6667, 0.2188], ["Si", 0.8333, 0.1667, 0.2188], ["C", 0.1667, 0.6667, 0.2324], ["C", 0.3333, 0.0, 0.2324], ["C", 0.1667, 0.1667, 0.2324], ["C", 0.3333, 0.5, 0.2324], ["C", 0.5, 0.8333, 0.2324], ["C", 0.5, 0.3333, 0.2324], ["C", 0.6667, 0.6667, 0.2324], ["C", 0.8333, 0.0, 0.2324], ["C", 0.6667, 0.1667, 0.2324], ["C", 0.8333, 0.5, 0.2324], ["C", 0.0, 0.8333, 0.2324], ["C", 0.0, 0.3333, 0.2324], ["H", 0.1667, 0.6667, 0.2557], ["H", 0.3333, 0.0, 0.2557], ["H", 0.1667, 0.1667, 0.2557], ["H", 0.3333, 0.5, 0.2557], ["H", 0.5, 0.8333, 0.2557], ["H", 0.5, 0.3333, 0.2557], ["H", 0.6667, 0.6667, 0.2557], ["H", 0.8333, 0.0, 0.2557], ["H", 0.6667, 0.1667, 0.2557], ["H", 0.8333, 0.5, 0.2557], ["H", 0.0, 0.8333, 0.2557], ["H", 0.0, 0.3333, 0.2557], ["O", 0.4793, 0.4282, 0.7311], ["Hf", 0.7769, 0.3178, 0.8322], ["O", 0.0063, 0.8463, 0.8427], ["O", 0.6583, 0.3339, 0.9647], ["O", 0.8467, 0.9809, 0.796], ["O", 0.6667, 0.8114, 0.631], ["Hf", 0.4737, 0.7039, 0.854], ["O", 0.6677, 0.4889, 0.9159], ["O", 0.664, 0.0036, 0.9174], ["O", 0.6636, 0.109, 0.8109], ["Ba", 0.1464, 0.6967, 0.8695], ["O", 0.8531, 0.6697, 0.6287], ["O", 0.5006, 0.4841, 0.6288], ["Hf", 0.1704, 0.8675, 0.757], ["O", 0.9803, 0.686, 0.9086], ["O", 0.992, 0.4952, 0.9645], ["O", 0.6313, 0.7292, 0.7444], ["O", 0.1828, 0.0618, 0.7402], ["O", 0.2497, 0.854, 0.7173], ["Hf", 0.7041, 0.9269, 0.7173], ["Hf", 0.1813, 0.5092, 0.6557], ["O", 0.9681, 0.6612, 0.6849], ["Hf", 0.8057, 0.0311, 0.8776], ["Hf", 0.433, 0.5751, 0.7208], ["Hf", 0.6756, 0.7891, 0.7861], ["O", 0.8422, 0.3421, 0.7888], ["O", 0.6273, 0.9629, 0.7631], ["Hf", 0.4385, 0.3391, 0.865], ["O", 0.0323, 0.641, 0.7471], ["O", 0.955, 0.1723, 0.9138], ["O", 0.721, 0.3427, 0.6863], ["O", 0.2596, 0.5514, 0.8462], ["O", 0.4399, 0.0993, 0.6768], ["Hf", 0.1398, 0.0642, 0.8408], ["O", 0.7069, 0.6162, 0.6739], ["O", 0.8447, 0.8993, 0.9057], ["O", 0.8488, 0.9121, 0.6917], ["O", 0.6562, 0.8416, 0.9635], ["Ba", 0.1703, 0.9777, 0.9256], ["O", 0.4655, 0.7153, 0.8968], ["O", 0.5178, 0.1912, 0.9117], ["O", 0.1427, 0.7579, 0.7979], ["O", 0.9979, 0.5022, 0.6325], ["O", 0.2484, 0.7056, 0.6745], ["Hf", 0.0431, 0.0631, 0.7684], ["Ba", 0.1435, 0.5104, 0.7909], ["O", 0.5464, 0.7517, 0.6941], ["Hf", 0.461, 0.8205, 0.932], ["O", 0.1413, 0.4672, 0.9013], ["Hf", 0.822, 0.1479, 0.778], ["Hf", 0.6421, 0.1545, 0.6607], ["O", 0.8334, 0.1708, 0.9646], ["O", 0.0578, 0.4329, 0.6907], ["O", 0.997, 0.0004, 0.9652], ["O", 0.4953, 0.0, 0.6312], ["Hf", 0.4848, 0.0611, 0.8741], ["O", 0.8744, 0.541, 0.8332], ["Hf", 0.0314, 0.36, 0.9356], ["Ba", 0.7733, 0.5884, 0.7325], ["O", 0.4878, 0.745, 0.8049], ["Hf", 0.8162, 0.5043, 0.6592], ["O", 0.3599, 0.6516, 0.6299], ["Hf", 0.1313, 0.3581, 0.8656], ["Ba", 0.7766, 0.6772, 0.8749], ["O", 0.1593, 0.3378, 0.6315], ["Hf", 0.9258, 0.8296, 0.6631], ["Hf", 0.6643, 0.1811, 0.9368], ["O", 0.3755, 0.9866, 0.7728], ["O", 0.1675, 0.8316, 0.9644], ["O", 0.496, 0.4984, 0.965], ["O", 0.5195, 0.5432, 0.8544], ["O", 0.1727, 0.0671, 0.8002], ["O", 0.3458, 0.4949, 0.68], ["O", 0.1725, 0.8474, 0.631], ["O", 0.8407, 0.3527, 0.9208], ["O", 0.9657, 0.8373, 0.7684], ["Hf", 0.4833, 0.9365, 0.7998], ["O", 0.8046, 0.1626, 0.6331], ["O", 0.2618, 0.2929, 0.8435], ["Hf", 0.1318, 0.6247, 0.7124], ["O", 0.1559, 0.3364, 0.9645], ["O", 0.5138, 0.007, 0.9634], ["O", 0.3063, 0.0831, 0.8647], ["O", 0.0015, 0.1207, 0.8587], ["Hf", 0.5423, 0.6434, 0.6565], ["Hf", 0.2701, 0.9074, 0.6708], ["O", 0.9859, 0.9826, 0.6317], ["O", 0.0413, 0.2436, 0.7813], ["O", 0.578, 0.2789, 0.8495], ["O", 0.2655, 0.5797, 0.7376], ["O", 0.6697, 0.0618, 0.6956], ["O", 0.8328, 0.6693, 0.9658], ["O", 0.7325, 0.6515, 0.7982], ["O", 0.122, 0.9608, 0.679], ["O", 0.3422, 0.6819, 0.9631], ["O", 0.6743, 0.3343, 0.6303], ["Ba", 0.4703, 0.1827, 0.729], ["O", 0.347, 0.1835, 0.9637], ["Hf", 0.8377, 0.9897, 0.9417], ["Hf", 0.4808, 0.3555, 0.9368], ["Hf", 0.9442, 0.7175, 0.8085], ["O", 0.3506, 0.329, 0.9034], ["O", 0.89, 0.0788, 0.7393], ["O", 0.9681, 0.3509, 0.8457], ["O", 0.4252, 0.893, 0.8442], ["Ba", 0.086, 0.1791, 0.6896], ["Hf", 0.8568, 0.5476, 0.9367], ["O", 0.3683, 0.9018, 0.9048], ["O", 0.7029, 0.1428, 0.8675], ["O", 0.6889, 0.8594, 0.853]]}, "definitions": "The barrier for holes is the channel's valence edge less the insulator's, and that for electrons is the insulator's conduction edge less the channel's. By our own rule, the glass's valence edge passes over one filled level for every 20 anions, which in oxides usually puts it 0.2 to 0.7 eV under the highest, and with nitrogen can put it further. Its conduction edge passes over up to as many empty levels that are spread over fewer than ten atoms.", "run_times": ["r²SCAN and HSE06 on the channel's crystal (8 atoms): 8 s on 16 vCPUs (Intel Xeon).", "melt, quench and vibrations of the glass with PET-MAD, 6 runs (98 atoms): 853 to 956 s each on 4 vCPUs (Intel Xeon).", "r²SCAN relaxation of the glass in the DFT code, 6 runs (98 atoms): 169 to 1,075 s each on 16 vCPUs (AMD EPYC, Intel Xeon).", "levels of the glass in the DFT code, once with HSE06 and twice with dielectric-dependent PBE0, 6 runs (98 atoms): 490 to 875 s each on 16 vCPUs (AMD EPYC, Intel Xeon).", "melt and quench of the insulator on the channel with PET-MAD, 10 runs (278 atoms): 714 to 2,203 s each on 16 vCPUs (AMD EPYC, Intel Xeon).", "r²SCAN relaxation of the stack in the DFT code, 10 runs (374 atoms): 234 to 487 s each on 16 vCPUs (AMD EPYC, Intel Xeon)."]}